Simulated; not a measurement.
{"formula": "Li2SiO3", "space_group": "Cmc2_1", "property": "relaxed structure and ground state", "method": {"name": "SCAN", "program": "VASP 6.6.1", "in_general": "The crystal is relaxed with density functional theory in VASP, a plane-wave PAW code, using SCAN, a meta-GGA functional, with spin. DFT starts from a learned potential's guess (PET-MAD or PET-OMat) where that lies near the starting structure, and from the starting structure too where the guess goes far. A few collinear magnetic orders are tried wherever a moment survives, and the relaxation keeps the starting symmetry unless such an order lowers it. All this is at 0 K, for perfectly ordered crystals, without zero-point energy, spin–orbit coupling, a Hubbard U or long-range dispersion forces. VASP gives the energies, forces and stresses, and our own optimiser moves the atoms and the cell, with the stress corrected for the finite cutoff."}, "values": {"volume_Å3_per_atom": 9.7, "density_g_per_cm3": 2.57, "formation_energy_eV_per_atom": -2.762, "band_gap_eV": 6.04, "least_direct_gap_eV": 6.35, "magnetic_order": "none"}, "structure": {"cell": {"a": 9.338, "b": 5.356, "c": 4.653}, "sites": [["Li", "8b", 0.1735, 0.1568, 0], ["Si", "4a", 0, 0.328, 0.4971], ["O", "4a", 0, 0.3842, 0.852], ["O", "8b", 0.1452, 0.1903, 0.414]], "relaxed_in": "SCAN", "starting_structure": "a measured one from the Crystallography Open Database", "before_relaxation": {"space_group": "Cmc2_1", "cell": {"a": 9.394, "b": 5.404, "c": 4.649}, "sites": [["Li", "8b", 0.1737, 0.1551, 0], ["Si", "4a", 0, 0.3297, 0.4936], ["O", "4a", 0, 0.3857, 0.8485], ["O", "8b", 0.1446, 0.1923, 0.4132]]}}, "measured": ["Measured at 298 K: a = 9.394 Å, b = 5.404 Å and c = 4.649 Å (Arima et al., Journal of the Ceramic Society of Japan, 2023; COD 1572506). The relaxed volume is 1.4% smaller. In the measured cell, the relaxed fractional coordinates put every atom within 0.02 Å of its measured place."], "notes_on_the_results": {"notes": ["Relaxed Li₂SiO₃: space group Cmc2_1, 12 atoms in the primitive cell, 9.70 Å³ per atom, 2.57 g/cm³", "Neighbours: Li has 4 O (2 at 1.92, 1 at 1.95 and 1 at 2.14 Å) [LiO₄ tetrahedron, uneven bonds, angles 99 to 119°; 1 more O at 2.75 Å]. Si has 4 O (2 at 1.59 and 2 at 1.68 Å) [SiO₄ tetrahedron, angles 103 to 117°]. O1 has 2 Si at 1.68 Å (124° apart) and 2 Li at 2.14 Å. O2 has 1 Si at 1.59 Å and 3 Li (2 at 1.92 and 1 at 1.95 Å). The shortest Li–Li distance is 2.87 Å, Si–Si 2.97 Å and Li–Si 2.97 Å.", "Formation energy: −2.762 eV per atom, from bcc Li (space group Im-3m), Si (space group Fd-3m) and O₂ molecules.", "Magnetism: no moments survive from a start with parallel spins.", "Band gap (SCAN): 6.04 eV, indirect, from the zone-boundary point k = (0, 0, 0.5) to Γ. The least direct gap is 6.35 eV, at Γ. Here k is in the reciprocal axes of the conventional cell."]}, "run_times": {"this_calculation": ["VASP, SCAN single point, 2 runs (12 atoms): 2.0 min (48 k-points, spin-polarised, light settings) and 2.1 min (200 k-points) on 4 vCPUs (AMD EPYC).", "The learned potential PET-OMat, finite-difference Hessian to precondition DFT's relaxation (12 atoms): 12 s on 4 vCPUs (AMD EPYC).", "VASP, SCAN relaxation (12 atoms, 48 k-points, 3 steps): 3.4 min on 4 vCPUs (AMD EPYC).", "VASP, SCAN single point with band energies (12 atoms, 96 k-points, bands at 137 k-points): 6.4 min on 4 vCPUs (AMD EPYC).", "Together these used 56 vCPU-minutes."]}}